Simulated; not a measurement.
{"formula": "MgNiP2O7", "space_group": "C2", "property": "phonon spectrum", "method": {"name": "harmonic phonons by finite displacements in r²SCAN+U", "program": "The DFT code for the forces and phonopy 4.13 for the interpolation, with our own scripts for the force constants and sums", "known_error": "In our tests of r²SCAN on magnetic insulators, mostly with a U, the highest optical frequency at Γ, without any longitudinal shift, was typically 1% from the measured one and at worst 35% (17 crystals), and the entropy, which lacks the spins' part, up to 22% too low (4)."}, "notes": ["The force constants are from frozen waves at 6 distinct wavevectors, on a superlattice that is at least 8 Å across.", "The LO–TO splitting is from Born charges and ε∞ found by perturbation theory with PBEsol+U, on the crystal as relaxed in PBEsol+U, with a U of 6.2 eV on Ni, so the longitudinal modes and the highest frequency are less sure than the rest.", "The optical frequencies at Γ are without the shift of the longitudinal modes.", "On a superlattice under 10 Å across the displacements may be off by 5% or more, since it has few of the long waves on which they rest.", "The sums over the modes are given whether or not the crystal survives to each temperature, and leave out anharmonicity, thermal expansion and the spins' part.", "An instability between the calculated wavevectors could be missed, as could a weak one to a uniform strain.", "The Debye temperature is that of a Debye spectrum with the same mean frequency, and can lie far from the usual one, which rests on the sound waves.", "The dispersion's lines are in the reciprocal axes of the conventional cell, and run from Γ up to the wave that doubles the primitive cell. A point with * is interpolated, which is least sure for the lowest branches, and can make a real mode imaginary. At ζ = 0 the longitudinal modes have their shift for that direction. On a superlattice under 10 Å across, a low mode with * can be off by half or more, as one was in our test of HfVGe.", "Wavevectors q are in the reciprocal axes of the conventional cell. After ≡ comes the shortest equivalent one.", "The remaining notes are on the crystal's structure and ground state.", "In our tests on oxides of divalent Mn or Ni, the gap in r²SCAN with a U was mostly too narrow, by up to 1.8 eV.", "r²SCAN+U can choose the wrong magnetic order, or give one to a crystal that really has none."], "structure": {"cell": {"a": 6.446, "b": 8.27, "c": 4.492, "beta": 103.3}, "sites": [["Mg", "2a", 0, 0, 0], ["Ni", "2a", 0, 0.3737, 0], ["P", "4c", 0.2197, 0.692, 0.407], ["O", "2b", 0, 0.7093, 0.5], ["O", "4c", 0.12, 0.1867, 0.2854], ["O", "4c", 0.2216, 0.5372, 0.2256], ["O", "4c", 0.2333, 0.8433, 0.2179]], "relaxed_in": "r²SCAN+U (U = 2.4 eV on Ni)", "starting_structure": "a calculated one from the Materials Project"}, "values": {"has_imaginary_modes": false, "highest_frequency_cm-1": 1234, "optical_frequencies_at_gamma_cm-1": [96, 136, 167, 184, 207, 226, 228, 241, 314, 318, 384, 386, 400, 401, 428, 430, 492, 522, 529, 540, 572, 578, 727, 946, 1042, 1077, 1078, 1102, 1117, 1145], "highest_longitudinal_frequency_at_gamma_cm-1": 1233, "frequencies_at_zone_boundary_cm-1": {"q = (1, 0, 1/2) ≡ (0, 1, 1/2)": [40, 124, 131, 138, 166, 176, 184, 194, 209, 218, 238, 302, 324, 368, 384, 391, 400, 421, 430, 454, 528, 534, 560, 574, 595, 740, 954, 1037, 1091, 1108, 1109, 1146, 1158], "q = (1/2, 1/2, 1/2)": [41, 101, 143, 158, 163, 189, 195, 207, 231, 251, 277, 285, 328, 340, 345, 384, 408, 412, 439, 446, 528, 566, 572, 584, 607, 717, 952, 1038, 1080, 1100, 1120, 1158, 1176], "q = (0, 0, 1/2)": [70, 134, 145, 154, 162, 163, 176, 233, 257, 263, 271, 284, 332, 336, 350, 382, 403, 427, 427, 474, 521, 542, 563, 581, 583, 730, 973, 1031, 1078, 1086, 1100, 1132, 1234], "q = (1/2, 1/2, 0)": [72, 103, 112, 146, 163, 174, 196, 205, 221, 253, 268, 287, 325, 335, 363, 399, 413, 427, 455, 466, 524, 531, 574, 600, 616, 717, 966, 1041, 1081, 1102, 1116, 1133, 1207], "q = (1, 0, 0) ≡ (0, 1, 0)": [111, 113, 133, 138, 157, 182, 203, 218, 240, 244, 251, 303, 328, 330, 364, 396, 415, 425, 440, 474, 517, 526, 544, 554, 620, 740, 965, 1039, 1066, 1077, 1118, 1156, 1194]}, "dispersion_cm-1": {"(ζ, 0, 0)": {"ζ = 0": [0, 0, 0, 96, 136, 168, 207, 216, 228, 230, 241, 314, 325, 384, 386, 401, 401, 428, 441, 492, 528, 540, 569, 578, 634, 727, 978, 1042, 1077, 1102, 1105, 1123, 1215], "ζ = 1/2*": [76, 92, 126, 137, 155, 192, 196, 199, 217, 236, 257, 305, 307, 352, 379, 394, 413, 423, 457, 466, 524, 528, 566, 604, 617, 726, 977, 1040, 1073, 1093, 1108, 1155, 1201], "ζ = 1": [111, 113, 133, 138, 157, 182, 203, 218, 240, 244, 251, 303, 328, 330, 364, 396, 415, 425, 440, 474, 517, 526, 544, 554, 620, 740, 965, 1039, 1066, 1077, 1118, 1156, 1194]}, "(0, ζ, 0)": {"ζ = 0": [0, 0, 0, 105, 136, 167, 184, 207, 226, 231, 248, 318, 320, 386, 400, 400, 413, 430, 440, 494, 522, 529, 540, 572, 604, 727, 946, 1046, 1078, 1102, 1117, 1145, 1195], "ζ = 1/2*": [49, 99, 99, 138, 161, 166, 187, 211, 214, 244, 275, 300, 300, 368, 389, 392, 418, 433, 434, 484, 518, 532, 537, 564, 613, 734, 954, 1043, 1075, 1095, 1109, 1152, 1195], "ζ = 1": [111, 113, 133, 138, 157, 182, 203, 218, 240, 244, 251, 303, 328, 330, 364, 396, 415, 425, 440, 474, 517, 526, 544, 554, 620, 740, 965, 1039, 1066, 1077, 1118, 1156, 1194]}, "(0, 0, ζ)": {"ζ = 0": [0, 0, 0, 96, 143, 167, 197, 207, 228, 228, 241, 314, 371, 384, 389, 401, 424, 428, 430, 492, 523, 536, 540, 572, 578, 727, 949, 1042, 1077, 1102, 1116, 1130, 1223], "ζ = 1/4*": [73, 80, 102, 129, 154, 175, 189, 191, 242, 245, 259, 295, 352, 363, 391, 398, 403, 419, 431, 486, 522, 537, 553, 572, 584, 729, 960, 1037, 1078, 1091, 1111, 1131, 1228], "ζ = 1/2": [70, 134, 145, 154, 162, 163, 176, 233, 257, 263, 271, 284, 332, 336, 350, 382, 403, 427, 427, 474, 521, 542, 563, 581, 583, 730, 973, 1031, 1078, 1086, 1100, 1132, 1234]}}, "density_of_states": {"bin_width_cm-1": 100, "percent_of_modes": [5, 17, 14, 14, 12, 13, 2, 3, 0, 3, 9, 9, 1]}, "mean_frequency_cm-1": 501, "mean_frequency_by_element_cm-1": {"Mg": 291, "Ni": 203, "P": 651, "O": 531}, "debye_temperature_of_the_mean_frequency_K": 961, "widest_gap_cm-1": 200, "branch_groups": [{"branches": 20, "range_cm-1": [0, 494], "kinetic_energy_percent": {"O": 61, "Ni": 15, "Mg": 14, "P": 11}}, {"branches": 5, "range_cm-1": [514, 641], "kinetic_energy_percent": {"O": 71, "P": 25}}, {"branches": 1, "range_cm-1": [713, 741], "kinetic_energy_percent": {"P": 58, "O": 41}}, {"branches": 1, "range_cm-1": [941, 999], "kinetic_energy_percent": {"O": 88, "P": 12}}, {"branches": 1, "range_cm-1": [1030, 1046], "kinetic_energy_percent": {"O": 79, "P": 21}}, {"branches": 5, "range_cm-1": [1066, 1234], "kinetic_energy_percent": {"O": 65, "P": 35}}], "zero_point_energy_meV_per_atom": 93.2, "vibrational_free_energy_meV_per_atom": {"50 K": 93, "100 K": 92, "200 K": 85, "298 K": 72, "600 K": 1, "1000 K": -144}, "vibrational_entropy_J_per_K_mol_atoms": {"50 K": 0.9, "100 K": 3.6, "200 K": 9.9, "298 K": 15.6, "600 K": 28.9, "1000 K": 40.4}, "isochoric_heat_capacity_J_per_K_mol_atoms": {"50 K": 2.1, "100 K": 6.1, "200 K": 12.4, "298 K": 16.1, "600 K": 21.4, "1000 K": 23.5}, "isochoric_specific_heat_at_298_K_J_per_g_K": 0.691, "mean_on_site_force_constant_N_per_m": {"Mg": 145, "Ni": 174, "P": 1022, "O": 376}, "rms_displacement_along_one_axis_at_298_K_Å": {"Mg": 0.088, "Ni": 0.078, "P": 0.068, "O": 0.106}, "rms_displacement_along_one_axis_at_0_K_Å": {"Mg": 0.054, "Ni": 0.042, "P": 0.039, "O": 0.059}, "rms_displacement_by_axis_at_298_K_Å": {"Mg": {"a": 0.103, "b": 0.072, "c": 0.095}, "Ni": {"a": 0.091, "b": 0.067, "c": 0.079}, "P": {"a": 0.065, "b": 0.077, "c": 0.064}, "O": {"a": 0.104, "b": 0.118, "c": 0.096}}}, "ground_state": {"method": "r²SCAN+U", "program": "dft", "energy_above_hull_meV_per_atom": 7, "magnetic_order": "antiferromagnetic"}, "notes_on_the_results": {"notes": ["The zone's boundary is listed only where a wave doubles the cell. The softest mode there has 81% of its kinetic energy on O. O moves furthest.", "The forces are those of its calculated antiferromagnetic order at 0 K."]}, "run_times": {"this_property": ["r²SCAN+U single point (22 atoms, 48 k-points, spin-polarised): 31 s on 4 vCPUs (AMD EPYC).", "r²SCAN+U single point, 154 runs (spin-polarised): from 9 s (22 atoms, 48 k-points) to 28 s (44 atoms, 24 k-points) on 16 vCPUs, summing to 47 min.", "PBEsol+U single point (22 atoms, 45 k-points, spin-polarised): 16 s on 4 vCPUs (AMD EPYC).", "PBEsol+U single point (22 atoms, 192 k-points, spin-polarised): 23 s on 16 vCPUs (AMD EPYC).", "PBEsol+U relaxation (22 atoms, 45 k-points, spin-polarised, 7 steps): 17 s on 16 vCPUs (AMD EPYC).", "PBEsol+U single point with band energies, 2 runs (22 atoms, 192 k-points, spin-polarised): 22 s (bands at 28 k-points) and 40 s (bands at 90 k-points) on 16 vCPUs (AMD EPYC).", "PBEsol+U DFPT permittivity and Born charges with their ground state (22 atoms, 45 k-points, further k-points of its own for the field's response, spin-polarised): 60 s on 16 vCPUs (AMD EPYC).", "phonopy, phonon spectrum and thermal properties from given force constants (11 atoms): 5 s on 4 vCPUs (AMD EPYC).", "phonopy, phonon density of states from given force constants (11 atoms): 4 s on 4 vCPUs (AMD EPYC).", "phonopy, phonon dispersion from given force constants (11 atoms): 2 s on 4 vCPUs (AMD EPYC).", "Together these used 13 vCPU-hours."]}}